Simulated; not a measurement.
{"formula": "Li6SeO6", "space_group": "R-3", "property": "Bader charges", "method": {"name": "r²SCAN, with Bader's analysis of the density", "program": "our DFT code", "known_error": "In our tests on over 100 crystals, our DFT code's and VASP's mean charges of an element differed by 0.01 e in the median, and by about 0.3 e at most, in perchlorates, where our DFT code's match a calculation with all the electrons."}, "notes": ["A Bader charge is not an oxidation state: in a salt it's usually smaller, and in an alloy it also counts how the atoms share the space.", "Our own script averages the atoms' charges, and gives any maximum of the density on a bond between two like atoms of a non-metal or metalloid to those atoms.", "The remaining notes are on the crystal's structure and ground state.", "The gap in r²SCAN is typically 20 to 30% too narrow, by our tests."], "structure": {"cell": {"a": 7.72, "c": 6.659}, "sites": [["Li", "18f", 0.0475, 0.2636, 0.6801], ["Se", "3a", 0, 0, 0], ["O", "18f", 0.0526, 0.2119, 0.1592]], "relaxed_in": "r²SCAN", "starting_structure": "a calculated one, made by putting other elements into a structure from the Materials Project or the Crystallography Open Database and relaxing it with the learned potential PET-OMat"}, "values": {"mean_charges_e": {"Li": 0.89, "Se": 2.85, "O": -1.37}, "mean_basin_volumes_Å3": {"Li": 3.0, "Se": 6.3, "O": 15.0}}, "ground_state": {"method": "r²SCAN", "program": "our DFT code", "energy_above_hull_meV_per_atom": 4, "magnetic_order": "none"}, "run_times": {"this_property": ["Our DFT code, r²SCAN single point with Bader charges (13 atoms, 325 k-points): 16 s on 4 vCPUs (Intel Xeon)."]}}